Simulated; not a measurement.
{"series": "Core levels after a step on hydroxylated monoclinic HfO₂(-111), with 2.3 terminal OH and 2.3 bridging OH per nm²: a precursor of Si binds at O–H and loses NMe₂ as HNMe₂", "what_changes": "the rest of the precursor", "about": "These values are gathered from the members' own records, and the series may have further members that aren't given here. A pair of members is compared in the methods that have both. The methods disagree on it if two put it in opposite orders, each by more than any stated margin, and it's otherwise too close to tell if one is within that margin. Signs are counted likewise. A percentage is null where the mean size is within the margin. Agreement between methods doesn't show that they're right.", "quantities": [{"quantity": "Si 2p3/2 binding energy from the clean face's vacuum level, in eV", "methods_and_checks": ["Plane-wave PAW DFT in VASP 6.6.1, as the difference of total energies with and without a core hole, corrected on a surface for the hole's periodic images. Each functional takes the same structure, which r²SCAN+rVV10 in our DFT code relaxed, mostly from a learned potential's proposal. Each element's binding energies are tied to one measured line, so the functionals' agreement on their size shows little, and it's their changes between members that test them. The runs have a frozen core, and on our test molecules r²SCAN's 2p shifts of Al, Si, P and S were on average 6 to 7% larger than all-electron PySCF's, by up to 0.6 eV, and some metals' were off by as large a share or more. A small shift whose initial- and final-state parts nearly cancel can be off by a larger one. A member with unlike atoms of an element gives the sort that its note names. Unless the quantity names an element, that atom can be of another element from one member to the next, as the one that binds comes first. Outside metals each face has its own zero, its vacuum level, so a change of binding energy between faces includes that of their potentials, and spectra wouldn't show it as it stands. Members can differ in their site and coverage, and their own records have the known errors."], "members": [{"member": "SiMe₂(NMe₂)₂", "note": "2p3/2 of Si in C4H12NSi, bonded to N and 2 C, and to O of the surface; its own record has a doubt; its sort is unchecked against measurements", "r²SCAN": 106.02, "HSE06": 106.06, "PBEsol": 105.94}, {"member": "SiMe₃(NMe₂)", "note": "2p3/2 of Si in C3H9Si, bonded to 3 C, and to O of the surface; its own record has a doubt; its sort is unchecked against measurements", "r²SCAN": 105.95, "HSE06": 106.0, "PBEsol": 105.88}], "agreement": {"margin": 0.1, "all methods": {"on_each_member's_sign": {"agree": 2, "disagree": 0}, "on_each_pair's_order": {"agree": 0, "disagree": 0, "too_close_to_tell": 1}}, "HSE06 against r²SCAN": {"on_each_member's_sign": {"agree": 2, "disagree": 0}, "on_each_pair's_order": {"agree": 0, "disagree": 0, "too_close_to_tell": 1}, "mean_difference": 0.045, "mean_absolute_difference_as_percent_of_the_mean_size": 0.0, "mean_absolute_difference_in_changes_between_members_as_percent_of_their_mean_size": null}, "PBEsol against r²SCAN": {"on_each_member's_sign": {"agree": 2, "disagree": 0}, "on_each_pair's_order": {"agree": 0, "disagree": 0, "too_close_to_tell": 1}, "mean_difference": -0.075, "mean_absolute_difference_as_percent_of_the_mean_size": 0.1, "mean_absolute_difference_in_changes_between_members_as_percent_of_their_mean_size": null}}}, {"quantity": "C 1s binding energy from the clean face's vacuum level, in eV", "methods_and_checks": ["Plane-wave PAW DFT in VASP 6.6.1, as the difference of total energies with and without a core hole, corrected on a surface for the hole's periodic images. Each functional takes the same structure, which r²SCAN+rVV10 in our DFT code relaxed, mostly from a learned potential's proposal. Each element's binding energies are tied to one measured line, so the functionals' agreement on their size shows little, and it's their changes between members that test them. The runs have a frozen core, and on our test molecules r²SCAN's 2p shifts of Al, Si, P and S were on average 6 to 7% larger than all-electron PySCF's, by up to 0.6 eV, and some metals' were off by as large a share or more. A small shift whose initial- and final-state parts nearly cancel can be off by a larger one. A member with unlike atoms of an element gives the sort that its note names. Unless the quantity names an element, that atom can be of another element from one member to the next, as the one that binds comes first. Outside metals each face has its own zero, its vacuum level, so a change of binding energy between faces includes that of their potentials, and spectra wouldn't show it as it stands. Members can differ in their site and coverage, and their own records have the known errors."], "members": [{"member": "SiMe₂(NMe₂)₂", "note": "1s of C in C4H12NSi, bonded to 3 H and Si; its own record has a doubt; its sort is unchecked against measurements", "r²SCAN": 289.35, "HSE06": 289.38, "PBEsol": 289.38}, {"member": "SiMe₃(NMe₂)", "note": "1s of C in C3H9Si, bonded to 3 H and Si; its own record has a doubt; its sort is unchecked against measurements", "r²SCAN": 289.3, "HSE06": 289.34, "PBEsol": 289.29}], "agreement": {"margin": 0.1, "all methods": {"on_each_member's_sign": {"agree": 2, "disagree": 0}, "on_each_pair's_order": {"agree": 0, "disagree": 0, "too_close_to_tell": 1}}, "HSE06 against r²SCAN": {"on_each_member's_sign": {"agree": 2, "disagree": 0}, "on_each_pair's_order": {"agree": 0, "disagree": 0, "too_close_to_tell": 1}, "mean_difference": 0.035, "mean_absolute_difference_as_percent_of_the_mean_size": 0.0, "mean_absolute_difference_in_changes_between_members_as_percent_of_their_mean_size": null}, "PBEsol against r²SCAN": {"on_each_member's_sign": {"agree": 2, "disagree": 0}, "on_each_pair's_order": {"agree": 0, "disagree": 0, "too_close_to_tell": 1}, "mean_difference": 0.01, "mean_absolute_difference_as_percent_of_the_mean_size": 0.0, "mean_absolute_difference_in_changes_between_members_as_percent_of_their_mean_size": null}}}, {"quantity": "shift from the substrate's own line, of a surface atom that the species has changed, in eV", "methods_and_checks": ["Plane-wave PAW DFT in VASP 6.6.1, as the difference of total energies with and without a core hole, corrected on a surface for the hole's periodic images. Each functional takes the same structure, which r²SCAN+rVV10 in our DFT code relaxed, mostly from a learned potential's proposal. Each element's binding energies are tied to one measured line, so the functionals' agreement on their size shows little, and it's their changes between members that test them. The runs have a frozen core, and on our test molecules r²SCAN's 2p shifts of Al, Si, P and S were on average 6 to 7% larger than all-electron PySCF's, by up to 0.6 eV, and some metals' were off by as large a share or more. A small shift whose initial- and final-state parts nearly cancel can be off by a larger one. A member with unlike atoms of an element gives the sort that its note names. Unless the quantity names an element, that atom can be of another element from one member to the next, as the one that binds comes first. Outside metals each face has its own zero, its vacuum level, so a change of binding energy between faces includes that of their potentials, and spectra wouldn't show it as it stands. Members can differ in their site and coverage, and their own records have the known errors."], "members": [{"member": "SiMe₂(NMe₂)₂", "note": "4f7/2 of surface Hf bonded to 6 O, and to N of the species; its own record has a doubt; its sort is unchecked against measurements", "r²SCAN": 0.19, "HSE06": 0.22, "PBEsol": 0.17}, {"member": "SiMe₃(NMe₂)", "note": "1s of surface O bonded to 2 Hf, and to Si of the species; its own record has a doubt; its sort is unchecked against measurements", "r²SCAN": 0.88, "HSE06": 0.88, "PBEsol": 0.79}], "agreement": {"margin": 0.1, "all methods": {"on_each_member's_sign": {"agree": 2, "disagree": 0}, "on_each_pair's_order": {"agree": 1, "disagree": 0}}, "HSE06 against r²SCAN": {"on_each_member's_sign": {"agree": 2, "disagree": 0}, "on_each_pair's_order": {"agree": 1, "disagree": 0}, "mean_difference": 0.015, "mean_absolute_difference_as_percent_of_the_mean_size": 2.8, "mean_absolute_difference_in_changes_between_members_as_percent_of_their_mean_size": 4.3}, "PBEsol against r²SCAN": {"on_each_member's_sign": {"agree": 2, "disagree": 0}, "on_each_pair's_order": {"agree": 1, "disagree": 0}, "mean_difference": -0.055, "mean_absolute_difference_as_percent_of_the_mean_size": 10.3, "mean_absolute_difference_in_changes_between_members_as_percent_of_their_mean_size": 10.1}}}]}